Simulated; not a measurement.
{"formula": "La4BiAs3", "space_group": "Pmmm", "property": "optical response and colour of a metal", "method": {"name": "r²SCAN+rVV10", "program": "dft", "known_error": "In our tests on 21 metals, its reflectance near 633 nm missed the measured one by 4 percentage points in the median, but by 19 to 28 in copper, TiN and AuAl₂, and in an earlier test by 38 in VN."}, "notes": ["The spectrum is that of independent particles, without local fields or spin–orbit coupling. The free electrons' damping isn't calculated, but taken as 0.1 eV. The transitions between bands are smeared by 0.1 eV, and their lifetimes, which would smooth peaks and dips, are left out.", "A reflectance is a flat surface's at normal incidence, and the colour is that of its mirror reflection in daylight. They and ε are means over polarisations. The film is free-standing and has that mean ε, and the sunlight is AM1.5G. The sphere is far smaller than the wavelength, and a value for a range is a mean over photon energy. The dip is the lowest clear local minimum from 390 to 750 nm, and its place is only rough.", "r²SCAN+rVV10 misplaces the f levels of La, so the transitions from or to them are unreliable."], "caution": "Some of these results are doubtful; see the notes after them.", "structure": {"cell": {"a": 4.431, "b": 6.308, "c": 8.914}, "sites": [["La", "1a", 0, 0, 0], ["La", "1c", 0, 0, 0.5], ["La", "2t", 0.5, 0.5, 0.2651], ["Bi", "1e", 0, 0.5, 0], ["As", "1g", 0, 0.5, 0.5], ["As", "2s", 0.5, 0, 0.2529]], "relaxed_in": "r²SCAN+rVV10", "starting_structure": "a calculated one from the Alexandria database"}, "values": {"unscreened_plasma_energy_of_free_electrons_eV": null, "polarisation_of_plasmon_and_onset": "none, as they are those of the mean ε", "lowest_plasmon_eV": null, "interband_onset_eV": null, "reflectance_percent": {"450 nm": 36, "550 nm": 32, "633 nm": 34, "650 nm": 34}, "permittivity_at_633_nm": {"ε1": 7.9, "ε2": 8.4}, "dip_in_reflectance": {"wavelength_nm": 550, "reflectance_percent": 32}, "interband_ε2": {"0.5 eV": 8.3, "0.75 eV": 11, "1 eV": 10, "1.25 eV": 9.5, "1.5 eV": 9.8, "2 eV": 8.2, "3 eV": 9.6, "5 eV": 8.9}, "colour_CIELAB": {"L*": 64, "a*": 2, "b*": -4, "C*": 4}, "sunlight_absorbed_by_an_opaque_piece_percent": 64, "daylight_through_a_10_nm_film_percent": 46, "width_of_hyperbolic_range_eV": 0.0, "absorption_of_a_small_sphere_in_water_um2_per_um3": {"400 to 700 nm": 10, "700 to 1350 nm": 4.7}, "mean_interband_ε2_from_800_to_2500_nm": 10}, "ground_state": {"method": "r²SCAN+rVV10", "program": "dft", "energy_above_hull_meV_per_atom": 37, "magnetic_order": "none"}, "notes_on_the_results": {"notes": ["In this method it is a semimetal, whose few free carriers depend on how the Fermi level is smeared. Their plasma energy comes out about 0.7 eV, which is too rough to count as a value, and the plasmon gets none either.", "Up to 8 eV, the mean ε₂ of the transitions between bands has local peaks of 11 at 0.8 eV, 12 at 3.9 eV and 9.5 at 5.7 eV. It is already over 1 at 0.3 eV, the lowest energy that is looked at, so no onset is given.", "At 633 nm, depending on the polarisation, it reflects 33% along a, 34% along b and 35% along c, a contrast of 2 points.", "The absorption of a small sphere of it in water has no strong, clear peak between 0.5 and 5 eV, but rises to 42 μm² per μm³ by 5 eV. The sphere's plasmon needs ε₁ near −3.5 and a small ε₂.", "From 5.58 eV to 5.72 eV, ε₁ is negative for one polarisation and positive for another. But to count as hyperbolic it has to be larger in size than ε₂ in both, and no such range is 0.05 eV wide. Within that stretch it comes nearest at 5.70 eV, where ε is 0.15 + 9.6i along a, −0.12 + 8.9i along b and 0.03 + 9.9i along c.", "The remaining notes are on the crystal's structure and ground state.", "The ground state's bands, in r²SCAN+rVV10, touch or overlap only slightly, and that functional can close a real gap.", "Spin–orbit coupling takes the ground state's density of states at the Fermi level from 0.04 to 0.07 per eV per atom."]}, "run_times": {"this_property": ["r²SCAN+rVV10 single point with independent-particle optics (8 atoms, 240 k-points, 60-point k-mesh for the optics, 168 bands, k·p interpolation between the k-points): 81 s on 4 vCPUs (AMD EPYC)."]}}